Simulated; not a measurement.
{"compound": "CdI2", "formula": "CdI2", "g_per_mol": 366.2, "ligands_with_charges_guessed_from_their_bond_lengths": {"I": "[I-]"}, "crystal": "The start is a measured structure (de Haan, 1969, National Bureau of Standards (U.S.), Special Publication 1969 233; COD 1539851). As it's used here, it's in P-3m1 and is made of endless layers, with 1 CdI2 in a primitive cell.", "method": "Plane-wave PAW DFT in VASP 6.6.1, at 520 eV, without spin–orbit coupling. rev-vdW-DF2 relaxed the crystal, with its cell and in its starting symmetry unless a mode at Γ proved clearly unstable, and the free molecule. r²SCAN-D4, r²SCAN+rVV10 and, in all but the dearest crystals, PBE0-D4 are single points on those structures. The compound is taken to stay this crystal and to evaporate whole: melting, other crystal forms, the loss of a ligand and decomposition weren't calculated, so a value doesn't show that it can be sublimed. Each molecule is in a cube that keeps it over 9 Å from its images, with a dipole correction. The crystal's k-mesh is 4×4×3 for its energies, in a primitive cell of 4.3×4.3×6.8 Å. PBE0's exact exchange is cut off at 7 Å in both phases. No other size of molecule was tried in the vapour. Every method shares rev-vdW-DF2's harmonic vibrations. The crystal has no thermal expansion or disorder, which overstates the entropy of sublimation and the pressure. The gas is ideal, with one conformer and any mirror image. Above its melting point the real pressure is the liquid's, which is lower. The vibrations come from finite differences, of 0.007 Å in the gas and 0.015 Å in the crystal, in a cell of 54 atoms at one k-point, with Phonopy and no dipole–dipole correction. Imaginary modes count as real, and none as under 8 cm⁻¹.", "known_errors": ["In a check against measurements, rev-vdW-DF2 met our marks for enthalpies and temperatures, but missed our mark for changes between like compounds. They're mostly halides, carbonyls, cyclopentadienyls and β-diketonates, with no amide or alkoxide. Some vibrations, single points and gases' shapes were redone after its first scores.", "On 69 measured crystals the enthalpy's mean error was 13% in rev-vdW-DF2, 13% in r²SCAN-D4, 19% in r²SCAN+rVV10 and 11% in PBE0-D4, with biases of +8%, +3%, +17% and +3%. Part of that is the measurements', as two of one compound differ by 13% on average, in the 39 that have several. In rev-vdW-DF2 the change between 92 like pairs was off by 14 kJ/mol (81% of its mean size), with the right sign in 40 of the 53 changes of 10 kJ/mol or more.", "On 29, the kelvins at which a measured pressure is reached were off by 8%, 12%, 8% and 12%, in that order of methods, and the pressures by a mean 1.0, 1.6, 1.0 and 1.7 powers of ten. For the 16 metal-organics, hypothetical packings included, log10 of the calculated pressure over the measured one averaged +1.2, +1.9, +0.1 and +2.4, and 9 M(acac)3's entropies of sublimation were 12 to 20% too high, which r²SCAN+rVV10's high enthalpies offset.", "Hypothetical packings were off by 24% in 25 enthalpies and 15% in 6 temperatures, in rev-vdW-DF2. The worst temperature, ZrBr4's, was off by -44%.", "A second DFT program, our DFT code, repeated 44 early crystals' static energies on the same structures. It differed by a mean 1.5% in r²SCAN+rVV10, but was always lower in rev-vdW-DF2: by 4 to 7% for compounds with carbon, and by up to 18% for halides.", "In small crystals, 680 eV (six tested) or finer grids (five) moved the static energies by 0.6% at most. Another 3 Å on the least vacuum and the mesh's least repeat (eleven) moved them by up to 0.3%, or 2% in SbI3. A larger cell for the vibrations moved six crystals' entropies by up to 1.6%, and their lowest optical modes by up to 7%, but in 39 whose first cell had forces of over 0.04 eV/Å it moved the entropy by up to 6%, and in 17 of those a low mode by 10 to 58%. ", "For a random 30 early molecules of over 35 atoms, a longer search of the gas's shapes, from another seed, gained at most 0.6 kJ/mol (0.3% of the static energy). "], "spin": {"net_unpaired_electrons": "0", "about": "No other spin of the crystal's own molecule was calculated."}, "sublimation": [{"change": "CdI2, crystal → CdI2, gas", "static_energy_kJ_per_mol": {"rev-vdW-DF2": 137.5, "r²SCAN-D4": 140.8, "r²SCAN+rVV10": 154.1, "PBE0-D4": 161.2, "range": "23.7 kJ/mol, 16% of their mean size"}, "enthalpy_at_298_K_kJ_per_mol": {"rev-vdW-DF2": 133.9, "r²SCAN-D4": 137.3, "r²SCAN+rVV10": 150.6, "PBE0-D4": 157.6, "range": "23.7 kJ/mol, 16% of their mean size"}, "entropy_at_298_K_and_1_bar_J_per_mol_K": 165, "zero_point_change_kJ_per_mol": -1.0}, {"change": "2 CdI2, crystal → Cd2I4 (the dimer), gas", "static_energy_kJ_per_mol": {"rev-vdW-DF2": 201.3, "r²SCAN-D4": 196.4, "r²SCAN+rVV10": 218.6, "PBE0-D4": 236.3, "range": "39.9 kJ/mol, 19% of their mean size"}, "enthalpy_at_298_K_kJ_per_mol": {"rev-vdW-DF2": 196.5, "r²SCAN-D4": 191.6, "r²SCAN+rVV10": 213.9, "PBE0-D4": 231.5, "range": "39.9 kJ/mol, 19% of their mean size"}, "entropy_at_298_K_and_1_bar_J_per_mol_K": 224, "zero_point_change_kJ_per_mol": -1.3}], "vapour_pressure_over_the_crystal": {"°C": [25, 300, 350, 400], "log10_Pa": {"rev-vdW-DF2": [-9.8, 1.3, 2.3, 3.1], "r²SCAN-D4": [-10.4, 1.0, 2.0, 2.8], "r²SCAN+rVV10": [-12.8, -0.2, 0.9, 1.8], "PBE0-D4": [-14.0, -0.9, 0.3, 1.2], "range": [4.2, 2.2, 2.0, 1.9]}, "K_at_which_it_is_133_Pa_(1_Torr)": {"rev-vdW-DF2": 616, "r²SCAN-D4": 631, "r²SCAN+rVV10": 694, "PBE0-D4": 729, "range": "113 K, 17% of their mean size"}, "share_of_the_molecules_there": {"CdI2": {"rev-vdW-DF2": 0.99, "r²SCAN-D4": 0.97, "r²SCAN+rVV10": 0.98, "PBE0-D4": 1.0}, "Cd2I4 (the dimer)": {"rev-vdW-DF2": 0.005, "r²SCAN-D4": 0.031, "r²SCAN+rVV10": 0.017, "PBE0-D4": 0.005}}}, "parts_of_the_first_static_energy_kJ_per_mol": {"the_D4_term_of_r²SCAN-D4": 32.8, "the_D4_term_of_PBE0-D4": 87.8}, "in_rev-vdW-DF2": {"crystal": {"density_g_per_cm3": 5.579, "lowest_optical_modes_at_Γ_cm-1": "54 54 79 79 106 129", "space_group": "P-3m1", "hall_symbol": "-P 3 2\"", "cell_Å_and_degrees": [4.287, 4.287, 6.848, 90.0, 90.0, 120.0], "fractional_sites": "I 0.3333 0.6667 0.2518; Cd 0.0000 0.0000 0.0000"}, "gas": {"CdI2": {"search": "The learned potential OrbMol-v2 relaxed 16 shaken starts, with its groups turned and its ligands swung about the metal. DFT relaxed the shape that it has in the crystal's start, and the potential's lowest. They ended within 0.3 kJ/mol.", "net_unpaired_electrons": 0, "ligand_atoms_at_bonding_distance": "Cd has 2 I", "dipole_D": 0.0, "symmetry_within_0.3_Å": {"symmetry_number": 2}, "lowest_modes_cm-1": "49 49 142 255", "structure_Å": "I -1.602 1.380 -1.507; I 1.602 -1.380 1.507; Cd 0.000 0.000 0.000"}, "Cd2I4 (the dimer)": {"search": "The learned potential OrbMol-v2 relaxed 24 shaken starts, with its groups turned and its ligands swung about the metal. DFT relaxed the shape that it has in the crystal's start, and the potential's lowest. They ended within 0.3 kJ/mol.", "net_unpaired_electrons": 0, "ligand_atoms_at_bonding_distance": "Cd has 3 I (×2)", "dipole_D": 0.0, "symmetry_within_0.3_Å": {"symmetry_number": 4}, "lowest_modes_cm-1": "8 25 25 44 47 54 107 108 123 144 207 215", "structure_Å": "I -0.966 -1.698 0.787; I 2.823 -2.664 -2.281; I -2.823 2.664 2.281; I 0.966 1.698 -0.787; Cd -1.176 1.110 0.950; Cd 1.176 -1.110 -0.950"}}}, "run_times": ["rev-vdW-DF2 relaxation of a crystal and its cell in VASP (3 atoms): 29 s on 16 vCPUs (AMD EPYC).", "rev-vdW-DF2 force constants of a crystal by finite differences in VASP (54 atoms): 267 s on 16 vCPUs (AMD EPYC).", "phonons and free energies from the force constants, in Phonopy (3 atoms): 3 s on 4 vCPUs (Intel Xeon).", "single points on a crystal, up to r²SCAN+rVV10, in VASP (3 atoms): 32 s on 16 vCPUs (AMD EPYC).", "single points on a crystal, up to PBE0, in VASP (3 atoms): 130 s on 16 vCPUs (AMD EPYC).", "a search of a molecule's shapes, with the learned potential OrbMol-v2, 2 runs (3 to 6 atoms): 14 to 21 s each on 8 vCPUs (AMD EPYC).", "rev-vdW-DF2 relaxation of a molecule in VASP, 4 runs (3 to 6 atoms): 92 to 1,220 s each on 16 vCPUs (AMD EPYC).", "rev-vdW-DF2 force constants of a molecule by finite differences in VASP, 2 runs (3 to 6 atoms): 383 to 482 s each on 16 vCPUs (AMD EPYC).", "single points on a molecule, up to r²SCAN+rVV10, in VASP, 2 runs (3 to 6 atoms): 148 to 206 s each on 16 vCPUs (AMD EPYC).", "single points on a molecule, up to PBE0, in VASP, 2 runs (3 to 6 atoms): 74 to 138 s each on 16 vCPUs (AMD EPYC)."]}